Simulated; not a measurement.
{"formula": "AgGe2As3", "space_group": "Cc", "property": "surface energy and work function", "of": {"face": "(0 0 1)", "terminations": ["3 As, with AgGe2 at 0.81 Å beneath it as cut", "AgGe2, with 3 As at 0.81 Å beneath it as cut"]}, "method": {"name": "r²SCAN on a slab", "program": "dft", "known_error": "In our r²SCAN tests, work functions were 0.2 eV too low on average and up to 0.7 (37 faces of 16 crystals), and five elements' mean surface energies within 21% of measurement; compounds' are untested."}, "notes": ["The surface stress is rough: in our test on one face of a metal, it went from 0.8 to 1.9 N/m with the mesh and the thickness.", "The cut breaks 4.6 Ge–As (2.49 to 2.52 Å) and 2.3 Ag–As (2.53 Å) bonds per nm², for the two new faces together.", "The slab's two sides differ, so its energy and stress are their means, and any pair of numbers is in the order of the terminations.", "The slab is bare and stoichiometric. A learned potential (PET-OMat) chose its cut and starting positions, from which r²SCAN relaxed it, with its middle held. A reconstruction may have been missed, and no other thickness was tried."], "caution": "Some of these results are doubtful; see the notes after them.", "structure": {"cell": {"a": 7.02, "b": 12.305, "c": 6.979, "beta": 107.91}, "sites": [["Ag", "4a", 0, 0.0816, 0], ["Ge", "4a", 0.0047, 0.2552, 0.5014], ["Ge", "4a", 0.4807, 0.0839, 0.4984], ["As", "4a", 0.1179, 0.422, 0.3728], ["As", "4a", 0.1223, 0.0931, 0.3806], ["As", "4a", 0.1274, 0.2554, 0.8802]], "relaxed_in": "r²SCAN", "starting_structure": "a calculated one from the Alexandria database", "slab": {"atoms": 24, "thickness_A": 13.3, "surface_cell": {"a": 7.02, "b": 7.08, "gamma": 60.3}}}, "values": {"mean_surface_energy_J_per_m2": 0.52, "work_function_eV": [5.37, 4.37], "mean_tensile_surface_stress_averaged_over_directions_N_per_m": 0.8, "outer_atoms_move_out_from_slab_middle_A": [{"As": {"least": -1.01, "greatest": 0.23}}, {"Ge": {"least": -0.4, "greatest": 0.39}, "Ag": -0.53}]}, "ground_state": {"method": "r²SCAN", "program": "dft", "energy_above_hull_meV_per_atom": 73, "magnetic_order": "none"}, "notes_on_the_results": {"notes": ["Relaxing forms new As–As bonds of 2.66 Å.", "It moves As atoms by up to 1.4 Å, so the values are of a face that has rearranged, and may no longer end as it was cut.", "The slab has a gap of 0.12 eV, at whose middle the Fermi level is taken."]}, "run_times": {"this_property": ["The learned potential PET-OMat, first guess at the structure, which DFT may not use (12 atoms): 12 s on 4 vCPUs (AMD EPYC).", "The learned potential PET-OMat, screening and relaxations of candidate slabs, 4 runs (at most 112 atoms): from 63 s (1 face) to 4.2 min (15 faces) on 16 vCPUs, summing to 8.1 min.", "r²SCAN relaxation in a fixed cell, 4 runs (24 atoms, 36 k-points, cell with vacuum): from 65 s (7 steps) to 1.8 min (9 steps) on 16 vCPUs (AMD EPYC), summing to 5.6 min.", "r²SCAN single point, 5 runs: from 49 s to 91 s (both of those: 24 atoms, 64 k-points, cell with vacuum) on 16 vCPUs (AMD EPYC), summing to 5.5 min.", "r²SCAN single point, 2 runs (12 atoms): 87 s (640 k-points) and 5.3 min (704 k-points) on 4 vCPUs (Intel Xeon).", "r²SCAN single point with band energies, 2 runs (24 atoms, 64 k-points, bands at 20 k-points, cell with vacuum): 54 to 82 s each on 16 vCPUs (AMD EPYC).", "Together these used 6.2 vCPU-hours.", "These runs were for 4 cuts of its faces together."]}}